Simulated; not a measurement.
{"formula": "C11H9BrO4", "space_group": "P2_1", "property": "refractive index and optical absorption", "method": {"name": "r²SCAN+rVV10 by independent particles, moved to HSE06's gap, without excitons, local fields, phonons or spin–orbit coupling", "program": "dft", "known_error": "In our tests on three crystals of molecules or rare-gas atoms the refractive index was 6 to 9% too high, partly because their relaxed cells are denser than the measured ones."}, "notes": ["Local fields, which are strong in a molecule or a molecular ion, would lower the index most along its bonds, and can halve the birefringence, though they hardly changed a carbonate's.", "The onsets rest on HSE06's gap, which is too narrow in such crystals, and leave out excitons, which lower a real edge and so take back much of that error, or reverse it. In our two tests, that gap lay 0.3 and 0.4 eV above the measured edge of absorption.", "The remaining notes are on the crystal's structure and ground state.", "In a crystal of molecules, the gap in r²SCAN+rVV10 was typically 35 to 45% narrower than by G₀W₀ in our tests."], "values": {"refractive_index_at_long_wavelengths": 1.89, "electronic_permittivity": 3.66, "refractive_index_at_589_nm": 2.03, "refractive_index_at_589_nm_by_polarisation": {"at 20° from a": 1.66, "along b": 1.87, "at 26° from c": 2.56}, "birefringence_at_long_wavelengths": 0.614, "birefringence_at_589_nm": 0.899, "abbe_number": 5.8, "onset_of_direct_absorption_at_1_per_μm_eV": 2.94, "onset_above_band_gap_eV": 0.01, "onset_of_direct_absorption_at_10_per_μm_eV": 2.97, "direct_absorption_at_589_nm_per_μm": 0, "efficiency_of_an_ideal_solar_cell_0.5_μm_thick_by_direct_absorption_percent": 5.1}, "structure": {"cell": {"a": 3.79, "b": 11.102, "c": 11.752, "beta": 95.9}, "sites": [["C", "2a", 0.0257, 0, 0.3398], ["C", "2a", 0.066, 0.5988, 0.5989], ["C", "2a", 0.0713, 0.1035, 0.5154], ["C", "2a", 0.1116, 0.8661, 0.2033], ["C", "2a", 0.2385, 0.9086, 0.3901], ["C", "2a", 0.284, 0.0115, 0.5686], ["C", "2a", 0.3256, 0.5138, 0.1119], ["C", "2a", 0.3855, 0.6727, 0.9837], ["C", "2a", 0.3672, 0.9095, 0.5033], ["C", "2a", 0.4084, 0.469, 0.2296], ["C", "2a", 0.404, 0.033, 0.6873], ["H", "2a", 0.0064, 0.1799, 0.5667], ["H", "2a", 0.0802, 0.2991, 0.832], ["H", "2a", 0.102, 0.6812, 0.959], ["H", "2a", 0.2403, 0.6682, 0.6371], ["H", "2a", 0.3072, 0.8872, 0.1441], ["H", "2a", 0.3255, 0.1207, 0.717], ["H", "2a", 0.5122, 0.7607, 0.9855], ["H", "2a", 0.4644, 0.3377, 0.4607], ["H", "2a", 0.5003, 0.6126, 0.9241], ["O", "2a", 0.0717, 0.4748, 0.7717], ["O", "2a", 0.1646, 0.4574, 0.0345], ["O", "2a", 0.2878, 0.8225, 0.3097], ["O", "2a", 0.4494, 0.6261, 0.0985], ["Br", "2a", 0.2318, 0.3123, 0.2495]], "relaxed_in": "r²SCAN+rVV10", "starting_structure": "a measured one from the Crystallography Open Database"}, "ground_state": {"method": "r²SCAN+rVV10", "program": "dft", "energy_above_hull_meV_per_atom": 308, "magnetic_order": "none"}, "notes_on_the_results": {"notes": ["Every transition is moved up by 0.69 eV, which makes the least direct gap 2.94 eV, as in HSE06. That is also its band gap, to within 0.02 eV.", "The transition across r²SCAN+rVV10's least direct gap, at Γ, is weak: its Kane energy 2|p|²/m is 0.06 eV, as a mean over polarisations. The first transition at that point whose mean Kane energy is 1 eV or more lies 0.06 eV higher. But absorption is strong just above that gap, so the transition across the least direct gap doesn't describe the edge.", "Some polarisation reaches 1 per μm at 2.94 eV, but from 3.78 to 3.96 eV none does, and only at 4.39 eV do they all. The first polarisation lies at 40° from c and the last along a, 58° apart. In between, the strongest absorption falls back to 0.00 per μm, at 3.86 eV.", "Up to 10 eV, the mean ε₂, smoothed by 0.1 eV, has 7 peaks, of which the lowest in energy and the most prominent are 4.8 at 3.1 eV, 4.8 at 3.6 eV, 1.8 at 4.8 eV and 2.4 at 5.7 eV.", "The mean indices, the absorption, its onsets and the efficiency are from n and k averaged over the three principal polarisations, whose permittivities are the eigenvalues of the complex tensor. The electronic permittivity is the mean of those eigenvalues in the static limit, and so needn't be the mean index squared.", "Sunlight (AM1.5G) offers 2.3 mA/cm² above the band gap of 2.93 eV, of which a film 500 nm thick on a mirror, with no reflection at its front, absorbs 2.1. With only the radiative loss of a perfect absorber with that gap, a film's efficiency would be 5.1%.", "At photon energies where a polarisation has a negative ε₁ and an ε₂ under 0.05, it reflects light and hardly absorbs it, so its k counts as zero in the absorption, the onsets and the efficiency.", "The remaining notes are on the crystal's structure and ground state.", "Its volume ends 8% smaller than in the measured structure from which it began. The calculation leaves out thermal and zero-point expansion."]}, "run_times": {"this_property": ["HSE06 single point with band energies (50 atoms, 24 k-points, bands at 4 k-points): 39 s on 32 vCPUs (AMD EPYC).", "r²SCAN+rVV10 single point with independent-particle optics (50 atoms, 40 k-points, 20-point k-mesh for the optics, 204 bands, k·p interpolation between the k-points): 53 s on 16 vCPUs (Intel Xeon).", "r²SCAN+rVV10 single point with independent-particle optics (50 atoms, 40 k-points, 1 k-point for the optics, 65 empty bands): 35 s on 16 vCPUs (AMD EPYC).", "Together these used 44 vCPU-minutes."]}}